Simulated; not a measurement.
{"fragment": "MoH2(EtCp)2", "formula": "MoC14H20", "abbreviations": {"EtCp": "ethylcyclopentadienyl, C7H9"}, "face": "Mo(110)", "about": "Part of a network of reactions for the thermal atomic layer deposition of Mo on itself. The slab was cut from the crystal at rev-vdW-DF2's lattice (a = 3.149 Å), and is 6.7 Å thick, with its lowest 50% of atoms held. In rev-vdW-DF2's tests of this slab with Cl, CO and an adatom, a finer k-mesh than the energies' moved an energy of adsorption by up to 0.03 eV (1.5%), a wider cell (where the site was the same) by 0.02 eV (0.8%), and more held layers by 0.02 eV (0.9%), where the percentages are of those energies' mean size. ", "method": "Plane-wave PAW DFT. rev-vdW-DF2 made the structures and vibrations, from starts that learned potentials proposed, and r²SCAN+rVV10, optB88-vdW and RPBE are single points on those structures. optB88-vdW is close kin to rev-vdW-DF2, so their agreement shows little, and RPBE has no dispersion, so it binds large fragments too weakly. A star marks what is adsorbed. Each fragment is alone in its cell on a clean face, where a film that grows is crowded and rough. Energies are electronic, with no zero-point energy unless they say so. The slab is Mo100, with its lowest 50 atoms held, in a cell of 1.75 nm² by 25 Å, with a dipole correction. Its k-mesh is 2×2 shifted for structures and 3×3 for energies, which are extrapolated from a Gaussian smearing of 0.2 eV. Each energy had a search for lower electronic states. rev-vdW-DF2's also tested for a magnet, and the other methods have spin only where it found one. Free molecules and solids were relaxed in rev-vdW-DF2 too, in cells and meshes of their own, and each method has one cutoff for them and the slab. Atoms count as bonded within 1.22 times the sum of their covalent radii plus 0.1 Å, and hollows of different stacking aren't told apart. Wavenumbers are with the slab held still, so by the reduced mass the stretch of a bond to one of its atoms is too low, by up to about half where that atom is much the lighter.", "search": "The learned potential PET-MAD relaxed 112 starts, which were made by bringing the free molecule down onto the face, and as that could put its centre on the slab, 48 more that were docked. It then tried 96 changes to the lowest. Another learned potential relaxed 144 more starts. DFT relaxed 4 of the proposed structures.", "known_errors": ["Against 9 binding energies of H, O and small molecules on Ru, Rh and Ir, derived from measurements, the mean absolute error was 0.33 eV (29% of the mean size) in rev-vdW-DF2, 0.49 (43%) in r²SCAN+rVV10, 0.33 (29%) in optB88-vdW and 0.29 (25%) in RPBE. In rev-vdW-DF2, all of them were too strong. RPBE's error is mostly that of NH₃ and two alkanes, which it binds too weakly or not at all. In rev-vdW-DF2, 7 differences between them of over 0.2 eV (0.61 on average) were 25% off, and 100% had the right sign. So rev-vdW-DF2 missed our pass mark (0.2 eV and 25%, with differences under 50% off and 85% right in sign). Trends between faces are barely tested. No measured case had a halogen, a precursor or a large ligand, or was on Mo or a compound.", "In all 26 whole reactions that were checked against tabulated enthalpies (of metal halides, carbonyls and RuO₄), all four methods put the way from the gaseous precursor to the film too far uphill, by a mean 1.6 to 1.9 eV a molecule (47% to 57% of the mean size). Their spread doesn't show this error, and how it's shared among the steps is unknown.", "A random 75 early fragments were searched again, about three times as hard and from another seed. In rev-vdW-DF2 that found a state over 0.1 eV lower (3% of a mean formation energy) in 6 of them, by at most 0.8 eV. The larger ones among them had had about 50 to 65 starts on PET-MAD, where later ones have 112."], "first_starts_that_became_something_else_on_PET-MAD": {"MoH(EtCp)2* + H*": 12, "MoH2(cyclo[C(CH2CH3)CCHCHCH])(EtCp)* + H*": 6, "MoH2(cyclo[C(CH2CH3)CHCCHCH])(EtCp)* + H*": 6, "MoH(cyclo[C(CH2CH3)CCHCHCH])(EtCp)* + 2 H*": 4, "others": 8}, "adsorption_energy_eV": {"reaction": "MoH2(EtCp)2(g) → MoH2(EtCp)2*", "rev-vdW-DF2": -4.77, "r²SCAN+rVV10": -5.22, "optB88-vdW": -4.59, "RPBE": -2.17, "range": "3.05 eV, 73% of their mean size (0.63 eV without RPBE)", "signs": "agree"}, "formation_energy_eV": {"reaction": "Mo(solid) + 14 CH4(g) → MoH2(EtCp)2* + 18 H2(g)", "rev-vdW-DF2": 9.2, "r²SCAN+rVV10": 10.47, "optB88-vdW": 9.35, "RPBE": 13.96, "range": "4.76 eV, 44% of their mean size (1.27 eV without RPBE)", "signs": "agree"}, "desorption": {"about": "Whole, by detailed balance with an ideal gas, assuming that every collision sticks with no barrier, on 15 sites a nm². It may react sooner. The adsorbate's atoms vibrate harmonically on a rigid slab, with imaginary modes and those under 50 cm⁻¹ raised to that, which understates the entropy of what is loosely bound.", "°C": [200, 300, 400], "rev-vdW-DF2_zero_point_change_on_adsorbing_eV": -0.22, "free_energy_of_adsorption_at_10_Pa_eV": {"rev-vdW-DF2": [-3.52, -3.23, -2.94], "r²SCAN+rVV10": [-3.97, -3.68, -3.39], "optB88-vdW": [-3.34, -3.04, -2.76], "RPBE": [-0.92, -0.63, -0.34]}, "log10_rate_constant_per_s": {"rev-vdW-DF2": [-33.8, -24.7, -18.4], "r²SCAN+rVV10": [-38.6, -28.7, -21.8], "optB88-vdW": [-31.9, -23.1, -17.0], "RPBE": [-6.1, -1.9, 1.1], "range": [32.5, 26.8, 22.9], "range_without_RPBE": [6.7, 5.6, 4.8]}}, "in_rev-vdW-DF2": {"bonded": "Mo to 4 Mo; C to 1 Mo (×3); C to 3 Mo; C to 2 Mo (×2); H to 1 Mo (×2)", "bonds_to_the_slab_Å": {"Mo1–Mo(s)": [2.67, 2.73, 2.91, 3.1], "C9–Mo(s)": [2.15], "C10–Mo(s)": [2.51, 2.52, 2.62], "C12–Mo(s)": [2.31, 2.45], "C14–Mo(s)": [2.15], "C16–Mo(s)": [2.4, 2.68], "C28–Mo(s)": [2.68], "H34–Mo(s)": [1.94], "H35–Mo(s)": [1.9]}, "own_bonds_Å": {"C2–C6": 1.53, "C6–C9": 1.51, "C9–C10": 1.49, "C10–C12": 1.52, "Mo1–C14": 2.42, "C12–C14": 1.5, "Mo1–H15": 2.09, "C9–C16": 1.46, "C14–C16": 1.49, "C18–C22": 1.53, "Mo1–C25": 2.34, "C22–C25": 1.5, "Mo1–C26": 2.34, "C25–C26": 1.43, "Mo1–C28": 2.32, "C26–C28": 1.43, "Mo1–C30": 2.32, "C28–C30": 1.43, "Mo1–C32": 2.31, "C25–C32": 1.44, "C30–C32": 1.43, "Mo1–H34": 1.85, "Mo1–H35": 1.82}, "bader_charge_e": -1.5, "bader_charges_e": {"Mo1": 0.86, "C2": 0.03, "C6": 0.07, "C9": -0.17, "C10": -0.33, "C12": -0.3, "C14": -0.33, "C16": -0.26, "C18": 0.03, "C22": 0.07, "C25": -0.11, "C26": -0.12, "C28": -0.21, "C30": -0.12, "C32": -0.15}, "work_function_eV": {"clean": 4.84, "with_it": 3.77}, "d_band_centre_of_the_bonded_atoms_when_clean_eV": -0.2, "largest_move_of_a_slab_atom_Å": 0.16, "wavenumbers_cm-1": "39 46 54 64 72 88 103 108 114 132 158 185 207 217 227 231 251 286 308 325 353 355 363 421 429 526 546 562 572 586 616 632 641 692 736 762 763 783 784 807 812 835 838 845 874 877 904 912 932 950 953 984 988 1010 1026 1026 1027 1046 1050 1060 1082 1122 1156 1180 1181 1204 1205 1220 1244 1267 1280 1285 1294 1311 1338 1349 1351 1360 1362 1373 1413 1427 1441 1442 1447 1454 1458 2626 2748 2882 2912 2927 2935 2938 2940 2942 2948 2997 3006 3008 3010 3020 3124 3133 3136", "poses_and_their_eV_above_it_on_the_structures_mesh": [["Mo to 4 Mo; C to 1 Mo (×3); C to 3 Mo; C to 2 Mo (×2); H to 1 Mo (×2)", 0.0], ["Mo to 4 Mo; C to 1 Mo (×3); C to 3 Mo (×2); C to 2 Mo; H to 1 Mo (×2)", 0.03]], "structure_Å": "Mo1 0.00 0.00 2.18; C2 5.27 -1.34 4.62; H3 4.47 -0.64 4.89; H4 4.90 -2.36 4.79; H5 6.13 -1.17 5.29; C6 5.69 -1.15 3.15; H7 6.51 -1.84 2.90; H8 6.08 -0.12 3.00; C9 4.54 -1.37 2.20; C10 3.96 -2.71 1.95; H11 4.45 -3.56 2.46; C12 2.44 -2.58 2.03; H13 1.85 -3.31 2.60; C14 2.13 -1.13 2.26; H15 1.57 -0.91 3.22; C16 3.43 -0.42 2.06; H17 3.54 0.61 2.44; C18 1.95 2.27 4.86; H19 2.80 2.35 5.55; H20 2.35 2.13 3.84; H21 1.42 3.24 4.87; C22 1.03 1.12 5.26; H23 1.60 0.19 5.36; H24 0.62 1.32 6.27; C25 -0.14 0.90 4.34; C26 -0.71 1.85 3.44; H27 -0.34 2.84 3.23; C28 -1.85 1.25 2.80; H29 -2.62 1.81 2.21; C30 -2.01 -0.06 3.34; H31 -2.79 -0.77 3.07; C32 -0.95 -0.29 4.27; H33 -0.79 -1.20 4.85; H34 -0.40 -1.77 1.82; H35 1.31 1.22 1.86; Mo(s) -1.06 -1.25 0.08; Mo(s) -1.87 1.36 0.12; Mo(s) 1.72 -1.19 0.15; Mo(s) 0.84 1.48 0.04; Mo(s) 4.54 -1.16 0.06; Mo(s) 2.68 -3.72 0.03; Mo(s) 5.38 -3.78 0.03"}, "notes_on_the_results": {"doubts": ["It has a ring that lies on the slab, and holds its Mo by only one carbon, so it's well on the way to splitting."]}, "run_times": ["a search for a fragment's poses with the learned potential PET-MAD (135 atoms): 2,221 s on 16 vCPUs (Intel Xeon).", "relaxations with a learned potential, and not DFT (135 atoms): 42 s on one shared H100.", "rev-vdW-DF2 relaxation of a slab, 5 runs (100 to 135 atoms): 112 to 2,577 s each on 16 vCPUs (AMD EPYC, Intel Xeon).", "rev-vdW-DF2 single point on a slab, with a search for lower electronic states, 3 runs (100 to 135 atoms): 64 to 610 s each on 16 vCPUs (AMD EPYC).", "r²SCAN+rVV10 single point on a slab, with a search for lower electronic states, 2 runs (100 to 135 atoms): 253 to 358 s each on 16 vCPUs (AMD EPYC).", "optB88-vdW single point on a slab, with a search for lower electronic states, 2 runs (100 to 135 atoms): 78 to 141 s each on 16 vCPUs (AMD EPYC).", "RPBE single point on a slab, with a search for lower electronic states, 2 runs (100 to 135 atoms): 63 to 125 s each on 16 vCPUs (AMD EPYC).", "rev-vdW-DF2 force constants of an adsorbate by finite differences in the DFT code, 6 runs (135 atoms): 1,368 to 4,475 s each on 16 vCPUs (AMD EPYC, Intel Xeon)."]}